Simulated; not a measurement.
{"case": "Ga in place of Si at the interface of C54-TiSi₂(311) on Si(111)", "method": "The results below are calculated by density functional theory, and not measured. Each follows the name of its functional. The learned potential PET-MAD relaxed 313 starting structures. From its lowest and displacements of the best, r²SCAN in our DFT code (PAW, 500 eV, Gaussian smearing of 0.1 eV) relaxed 26 to 0.02 eV/Å on a shifted 3×2 k-mesh, and gave the listed sites' values on 6×4. The slab has a dipole correction. Its two ends are held, at the distance that PET-MAD's relaxation or else the clean cell gave, unless r²SCAN's stress across it was over 0.3 GPa and so reset that. HSE06, also in our DFT code, ran on the whole cell at r²SCAN's structures. Its value is its difference from r²SCAN on 4×3, added to r²SCAN's. Taking that on 3×2 instead moves the energies and shifts that are given by up to 0.02 eV. For 5 of HSE06's sites our DFT code warned that a state with a gap or unpaired electrons might lie lower, which wasn't pursued. Band edges are the bulk crystal's in the same functional, placed in the cell by the potential at its atoms. For the lower density, only each region's lowest site, and any undistorted rival of a distorted one, were relaxed again by r²SCAN in a wider cell, with spin where they had it and values on 2×3. The meshes leave a change of under about 0.03 eV between the densities unresolved. A site has spin only where a moment is given. Nothing has spin–orbit coupling.", "check_against_measurements": "This method failed its check against measurements: r²SCAN missed 14 segregation and partition energies at silicides and germanides by 0.46 eV (root mean square), against 0.28 eV for guessing zero, though nearly all of those rest on one study each and about half weren't at equilibrium. Its shifts at the lowest site missed 22 measured changes in the effective barrier, mostly at unknown densities of dopant, by 0.26 eV, against 0.29 eV for guessing no change, and had the right sign for only 11 of the 15 that were 0.1 eV or more. No measurement tested the segregation energy from the semiconductor's interior, which site is lowest, the barriers themselves, or any value in HSE06 or at the lower density.", "numerical_checks": "In 24 cases at contacts, r²SCAN single points in VASP came within 0.08 eV of our DFT code's for one segregation energy each and any shift, and a finer k-mesh moved those by up to 0.04 eV. A longer search found no lower site for that energy but for a form of Se in Si that only a dense sheet can take. A slab thinner by a fifth moved four dopants' energies at one contact by up to 0.07 eV from the semiconductor's interior and 0.13 eV from the metal's.", "limits": "This is one ordered interface at 0 K, with one dopant atom in each cell. It has no steps, dislocations, vacancies, clusters or second phases, which can dominate a real sample, and nothing tests whether so much of the dopant would dissolve.", "interface": "Calculated figures here are r²SCAN's, unless another method is named. C54-TiSi₂ (space group Fddd, with a = 8.23, b = 4.78 and c = 8.52 Å before straining) is laid with its (311) face on Si(111), and its [−1 2 1] direction along the semiconductor's [1 0 −1]. The semiconductor has r²SCAN's own lattice, and the contact is strained to fit it, by +1.2% along that direction and +4.1% across it, with a shear strain of 0.7%. That leaves it under a mean tension of 6.1 GPa, which a relaxed film lacks. That stress lowers a dopant's energy inside the contact by about 0.19 eV for each 5 Å³ that it adds, and does the opposite for one that shrinks the crystal. This orientation was picked because it fits a small cell, and needn't be the one in which a real film grows. The Si ends in a plane of 6 Si. The next plane has 8 Si and 4 Ti, and the one over it 8 Si and 4 Ti. The bonds from the semiconductor to the contact, up to 1.2 times the sum of the covalent radii, are 10 Si–Ti of 2.58 to 3.19 Å and 5 Si–Si of 2.35 to 2.54 Å. The slab has 29 Å of the semiconductor under 14 Å of the contact. The contact's far face is held on the strained crystal's sites, and is bare. Hydrogen closes every bond of the semiconductor's far face. The learned potential PET-MAD searched over where each crystal ends and how the two lie, with single atoms of Ti and Si added or removed, and r²SCAN relaxed 10 of its lowest structures. The lowest of those was taken. Short anneals with that potential then found no lower arrangement of the same atoms. The search may have missed a lower structure, and kept only abrupt ones, so any mixing or further reaction of the two crystals is left out. The structure wasn't compared with a measured one.", "definitions": "The segregation energy is that of the cell with Ga on the lowest site found at the interface, less that with it on the lowest found in one side's interior, both in place of Si. It is negative where the dopant prefers the interface, which reaches from about 4.6 Å under the boundary to 4.5 Å over it. The boundary is the height at which Si, below, meets C54-TiSi₂. The energies in sites count from that lowest site at the interface. Every cell is neutral and has one dopant, so in an interior too the dopants form a sheet. Its carriers can pass to the other side, 1 to 2 nm away, so that reference isn't a bulk crystal's at a set Fermi level. The shift is the doped cell's barrier for electrons less the clean cell's, from the electrostatic potential at the deep atoms of each side, so that it includes any band bending in the first 1 to 2 nm. The barrier for holes changes by as much the other way. A barrier lies between the Fermi level and a band edge of bulk Si, and is negative where the Fermi level is in that band. Ga was also tried in place of Ti or as an interstitial, with DFT only where the potential put that near the lowest. Sites that replace different atoms are compared at the chemical potentials that the crystals Si and TiSi₂ set.", "warnings": ["In r²SCAN the fit leaves C54-TiSi₂ under a mean tension of 6.1 GPa, which can move a misfitting dopant's energy there by tenths of an eV from a relaxed film's.", "Some of these results are doubtful; see the notes after them."], "dopant_density_in_1e14_per_cm2": 1.3, "segregation_energy_eV": {"from the interior of Si": {"r2SCAN": -1.14, "HSE06": -1.35}, "from the interior of C54-TiSi₂": {"r2SCAN": -0.74, "HSE06": -0.79}}, "electron_barrier_shift_eV": {"r2SCAN": 0.16, "HSE06": 0.19}, "lowest_site_at_the_interface": {"relaxed_in": "r2SCAN", "place": "the second atomic layer of Si", "sort": "in place of Si", "height_over_the_boundary_A": -1.9, "neighbours": "4 Si at 2.40 to 2.58 Å and 1 Ti at 2.66 Å", "replaces_atom": 121}, "partition_energy_eV": {"inside C54-TiSi₂ less inside Si": {"r2SCAN": -0.4, "HSE06": -0.56}}, "barriers_eV": {"r2SCAN": {"clean": {"for electrons": 0.29, "for holes": 0.49}, "doped": {"for electrons": 0.45, "for holes": 0.33}}, "HSE06": {"clean": {"for electrons": 0.42, "for holes": 0.73}, "doped": {"for electrons": 0.61, "for holes": 0.54}}}, "at_a_lower_density_in_r2SCAN": {"dopant_density_in_1e14_per_cm2": 0.43, "segregation_energy_eV": {"from the interior of Si": -1.03, "from the interior of C54-TiSi₂": -0.74}, "electron_barrier_shift_eV": 0.05, "neighbours_at_the_interface": "4 Si at 2.39 to 2.58 Å and 1 Ti at 2.66 Å"}, "sites": [{"relaxed_in": "r2SCAN", "place": "the interior of Si", "sort": "in place of Si", "height_over_the_boundary_A": -14.5, "neighbours": "4 Si at 2.37 to 2.40 Å", "replaces_atom": 61, "counts_as_the_interface": false, "energy_eV": {"r2SCAN": 1.14, "HSE06": 1.35}, "raises_the_upper_ends_levels_against_the_lowers_by_eV": {"r2SCAN": -0.55}}, {"relaxed_in": "r2SCAN", "place": "the sixth atomic layer of Si", "sort": "in place of Si", "height_over_the_boundary_A": -8.2, "neighbours": "4 Si at 2.37 to 2.39 Å", "replaces_atom": 65, "counts_as_the_interface": false, "energy_eV": {"r2SCAN": 1.0}, "raises_the_upper_ends_levels_against_the_lowers_by_eV": {"r2SCAN": -0.5}}, {"relaxed_in": "r2SCAN", "place": "the third atomic layer of Si", "sort": "in place of Si", "height_over_the_boundary_A": -4.2, "neighbours": "4 Si at 2.36 to 2.44 Å", "replaces_atom": 120, "counts_as_the_interface": true, "energy_eV": {"r2SCAN": 0.53, "HSE06": 0.6}, "electron_barrier_shift_eV": {"r2SCAN": 0.42, "HSE06": 0.55}}, {"relaxed_in": "r2SCAN", "place": "the second atomic layer of Si", "sort": "in place of Si", "height_over_the_boundary_A": -1.9, "neighbours": "4 Si at 2.40 to 2.58 Å and 1 Ti at 2.66 Å", "replaces_atom": 121, "counts_as_the_interface": true, "energy_eV": {"r2SCAN": 0.0, "HSE06": 0.0}, "electron_barrier_shift_eV": {"r2SCAN": 0.16, "HSE06": 0.19}}, {"relaxed_in": "r2SCAN", "place": "the second atomic layer of Si", "sort": "in place of Si", "height_over_the_boundary_A": -1.8, "neighbours": "4 Si at 2.42 to 2.54 Å and 1 Ti at 2.97 Å", "replaces_atom": 117, "counts_as_the_interface": true, "energy_eV": {"r2SCAN": 0.27}, "electron_barrier_shift_eV": {"r2SCAN": 0.14}}, {"relaxed_in": "r2SCAN", "place": "the first atomic layer of Si", "sort": "in place of Si", "height_over_the_boundary_A": -1.1, "neighbours": "3 Si at 2.36 to 2.49 Å and 1 Ti at 2.64 Å", "replaces_atom": 106, "counts_as_the_interface": true, "energy_eV": {"r2SCAN": 0.4}, "electron_barrier_shift_eV": {"r2SCAN": 0.1}}, {"relaxed_in": "r2SCAN", "place": "the first atomic layer of Si", "sort": "in place of Si", "height_over_the_boundary_A": -0.8, "neighbours": "6 Si at 2.42 to 2.96 Å and 2 Ti at 3.01 to 3.11 Å", "replaces_atom": 110, "counts_as_the_interface": true, "energy_eV": {"r2SCAN": 0.11, "HSE06": 0.12}, "electron_barrier_shift_eV": {"r2SCAN": 0.07, "HSE06": 0.1}}, {"relaxed_in": "r2SCAN", "place": "the interior of C54-TiSi₂", "sort": "in place of Si", "height_over_the_boundary_A": 7.6, "neighbours": "4 Si at 2.59 to 2.75 Å and 5 Ti at 2.67 to 2.81 Å", "replaces_atom": 167, "counts_as_the_interface": false, "energy_eV": {"r2SCAN": 0.74, "HSE06": 0.79}}, {"relaxed_in": "r2SCAN", "place": "the interior of C54-TiSi₂", "sort": "in place of Si", "height_over_the_boundary_A": 9.9, "neighbours": "5 Si at 2.58 to 2.81 Å and 5 Ti at 2.67 to 2.82 Å", "replaces_atom": 197, "counts_as_the_interface": false, "energy_eV": {"r2SCAN": 0.74}}], "change_in_an_electrons_potential_energy": {"about": "In r²SCAN, with the dopant on that lowest site: the median over the other atoms in slices of 4 Å, against the deep atoms of Si.", "height_over_the_boundary_A": [-30, -27, -23, -18, -14, -10, -6, -1, 2, 6, 9, 14], "eV": [0.0, 0.0, 0.0, 0.0, 0.0, 0.0, -0.01, -0.04, -0.15, -0.16, -0.16, -0.16]}, "structures": {"about": "Cartesian positions in Å, both relaxed in r²SCAN. The doped one has the lowest site at the interface, and began from PET-MAD's relaxed structure. Atoms count from 1.", "cell": [[-7.6993, 0.0, 0.0], [1.9248, -10.0016, 0.0], [0.0, 0.0, 59.6042]], "boundary_z": 38.16, "held_atoms": [1, 2, 8, 9, 15, 16, 22, 23, 29, 30, 36, 37, 43, 44, 45, 46, 47, 48, 181, 182, 183, 184, 185, 186, 205, 206, 207, 208, 209, 210], "clean": ["Si -0.005 -6.665 7.995", "Si -5.780 -5.554 8.754", "Si -5.777 -5.553 11.109", "Si -3.852 -4.442 11.896", "Si -3.850 -4.442 14.253", "Si -1.925 -3.331 15.039", "Si -1.923 -3.331 17.396", "Si -1.930 -3.331 7.995", "Si -0.005 -2.219 8.755", "Si -0.002 -2.219 11.110", "Si -5.777 -1.108 11.897", "Si -5.774 -1.108 14.254", "Si -1.925 -9.999 15.041", "Si -1.922 -9.998 17.399", "Si -3.855 -6.665 7.995", "Si -1.930 -5.553 8.755", "Si -1.927 -5.553 11.110", "Si -0.002 -4.443 11.897", "Si 0.000 -4.442 14.254", "Si -5.774 -3.331 15.040", "Si -5.772 -3.331 17.397", "Si -5.780 -3.331 7.995", "Si -3.855 -2.220 8.755", "Si -3.852 -2.219 11.110", "Si -1.927 -1.108 11.897", "Si -1.925 -1.108 14.254", "Si 1.925 -9.999 15.040", "Si 1.927 -9.998 17.398", "Si 1.920 -9.999 7.996", "Si -3.855 -8.887 8.755", "Si -3.852 -8.887 11.110", "Si -1.927 -7.776 11.897", "Si -1.925 -7.776 14.254", "Si 0.000 -6.665 15.041", "Si 0.003 -6.665 17.399", "Si -1.930 -9.999 7.996", "Si -0.005 -8.887 8.755", "Si -0.002 -8.887 11.110", "Si -5.777 -7.776 11.897", "Si -5.775 -7.776 14.254", "Si -3.849 -6.665 15.040", "Si -3.847 -6.664 17.398", "H -0.006 -6.665 6.500", "H -1.930 -3.330 6.500", "H -3.855 -6.665 6.500", "H -5.780 -3.330 6.500", "H 1.920 -9.999 6.501", "H -1.930 -9.998 6.501", "Si 0.002 -2.221 18.182", "Si 0.005 -2.221 20.539", "Si -5.770 -1.110 21.323", "Si -5.767 -1.110 23.679", "Si -1.918 -10.000 24.461", "Si -3.841 0.002 26.814", "Si 0.009 -8.898 27.601", "Si 0.013 -8.905 29.954", "Si -5.770 -7.782 30.723", "Si 0.003 -8.887 18.186", "Si 0.005 -8.887 20.544", "Si -5.769 -7.776 21.330", "Si -5.766 -7.776 23.689", "Si -3.843 -6.662 24.479", "Si -3.843 -6.660 26.840", "Si -1.912 -5.556 27.627", "Si -1.909 -5.555 29.989", "Si 0.002 -4.428 30.797", "Si -3.847 -2.221 18.183", "Si -3.844 -2.221 20.540", "Si -1.919 -1.110 21.326", "Si -1.917 -1.111 23.683", "Si 0.009 0.000 24.467", "Si -7.688 -0.001 26.822", "Si -3.839 -8.890 27.604", "Si -3.837 -8.890 29.958", "Si -1.905 -7.797 30.741", "Si -3.847 -8.887 18.184", "Si -3.845 -8.887 20.542", "Si -1.921 -7.775 21.329", "Si -1.920 -7.774 23.686", "Si 0.007 -6.666 24.473", "Si 0.008 -6.667 26.831", "Si -5.773 -5.549 27.622", "Si -5.778 -5.544 29.981", "Si -3.842 -4.434 30.739", "Si -5.771 -5.554 18.186", "Si -5.769 -5.553 20.544", "Si -3.844 -4.442 21.332", "Si -3.841 -4.440 23.691", "Si -1.914 -3.332 24.478", "Si -1.910 -3.331 26.839", "Si 0.013 -2.216 27.630", "Si 0.019 -2.213 29.995", "Si -5.746 -1.100 30.770", "Si -1.922 -5.553 18.185", "Si -1.920 -5.552 20.543", "Si 0.005 -4.442 21.329", "Si 0.008 -4.442 23.688", "Si -5.767 -3.329 24.475", "Si -5.765 -3.327 26.835", "Si -3.836 -2.214 27.612", "Si -3.829 -2.212 29.968", "Si -1.910 -1.112 30.788", "Si -5.774 -7.790 33.065", "Si -3.840 -6.678 33.782", "Si -3.822 -6.613 36.098", "Si -1.895 -5.645 37.032", "Si -0.009 -4.413 33.170", "Si -5.750 -3.319 33.932", "Si -5.720 -3.273 36.301", "Si -3.899 -2.225 37.466", "Si -1.898 -7.793 33.095", "Si 0.013 -6.664 33.854", "Si 0.045 -6.677 36.198", "Si -5.753 -5.545 36.970", "Si -3.858 -4.438 33.085", "Si -1.975 -3.354 33.979", "Si -1.959 -3.311 36.371", "Si 0.027 -2.187 37.013", "Si -5.744 -1.105 33.135", "Si -3.814 -0.003 33.952", "Si -3.743 -0.004 36.336", "Si 0.174 -8.879 37.071", "Si -1.901 -1.131 33.165", "Si -5.744 -9.991 33.901", "Si -5.620 -9.974 36.257", "Si -3.748 -8.755 37.034", "Ti -0.585 -0.309 39.518", "Ti -2.727 -4.400 39.128", "Si -2.671 -1.862 39.653", "Si -5.151 -3.692 39.618", "Si -0.505 -2.902 39.192", "Si -5.870 -1.144 39.292", "Ti -2.636 -8.344 41.699", "Ti -6.647 -2.582 41.297", "Si -4.844 -9.995 41.819", "Si -1.324 -1.669 41.788", "Si -4.409 -0.908 41.263", "Si -0.223 -9.242 41.332", "Ti 1.183 -6.410 44.045", "Ti -2.875 -0.623 43.548", "Si -1.046 -8.055 44.082", "Si -3.338 -9.756 44.017", "Si 1.277 -8.969 43.523", "Si -4.125 -7.315 43.566", "Ti 0.369 -5.284 39.558", "Ti -1.804 -9.588 38.938", "Si -1.866 -6.865 39.484", "Si -4.200 -8.688 39.406", "Si 0.282 -7.881 39.244", "Si -4.886 -6.035 39.141", "Ti -3.541 -3.333 41.757", "Ti -5.676 -7.571 41.178", "Si -5.774 -5.000 41.865", "Si -0.390 -6.683 41.729", "Si -3.433 -5.894 41.279", "Si -1.154 -4.240 41.383", "Ti 0.225 -1.395 44.049", "Ti -1.895 -5.629 43.549", "Si -2.006 -3.050 44.100", "Si -4.299 -4.763 44.017", "Si 0.313 -3.971 43.532", "Si -5.082 -2.299 43.587", "Ti -2.744 -4.474 46.310", "Ti -4.871 -8.693 45.804", "Si -4.969 -6.126 46.361", "Si 0.439 -7.808 46.278", "Si -2.665 -7.044 45.759", "Si -0.352 -5.357 45.844", "Ti -6.671 -2.546 48.572", "Ti -1.094 -6.762 48.063", "Si -1.200 -4.192 48.609", "Si -3.480 -5.863 48.547", "Si -6.568 -5.115 48.041", "Si -4.277 -3.416 48.095", "Ti -2.899 -0.589 50.856", "Ti -5.016 -4.821 50.359", "Si -5.063 -2.253 50.893", "Si 0.284 -3.974 50.809", "Si -2.791 -3.169 50.309", "Si -0.483 -1.494 50.405", "Ti -4.902 -8.685 53.062", "Ti -1.255 -2.908 52.556", "Si -1.350 -0.335 53.104", "Si -3.643 -2.025 53.033", "Si -6.732 -1.256 52.513", "Si -2.514 -9.568 52.584", "Ti -1.781 -9.472 46.307", "Ti -5.828 -3.692 45.814", "Si -5.926 -1.121 46.362", "Si -0.515 -2.813 46.288", "Si -3.613 -2.041 45.768", "Si -1.316 -0.356 45.839", "Ti -5.710 -7.545 48.574", "Ti -2.056 -1.761 48.064", "Si -0.240 -9.191 48.608", "Si -4.445 -0.860 48.547", "Si -7.531 -0.113 48.039", "Si -3.319 -8.417 48.092", "Ti -1.937 -5.592 50.855", "Ti -4.053 -9.821 50.362", "Si -4.098 -7.254 50.894", "Si 1.243 -8.979 50.807", "Si -1.828 -8.170 50.308", "Si 0.481 -6.492 50.409", "Ti -5.864 -3.684 53.062", "Ti -0.293 -7.909 52.556", "Si -0.388 -5.336 53.104", "Si -2.681 -7.026 53.033", "Si -5.769 -6.257 52.513", "Si -3.476 -4.567 52.584"], "doped": ["Si -0.005 -6.665 7.979", "Si -5.780 -5.554 8.739", "Si -5.783 -5.557 11.094", "Si -3.859 -4.447 11.881", "Si -3.861 -4.450 14.238", "Si -1.937 -3.339 15.024", "Si -1.939 -3.342 17.381", "Si -1.930 -3.331 7.980", "Si -0.005 -2.219 8.739", "Si -0.008 -2.223 11.094", "Si -5.783 -1.113 11.882", "Si -5.786 -1.116 14.239", "Si -1.936 -10.007 15.026", "Si -1.939 -10.010 17.384", "Si -3.855 -6.665 7.979", "Si -1.930 -5.553 8.739", "Si -1.933 -5.557 11.094", "Si -0.009 -4.447 11.881", "Si -0.011 -4.450 14.238", "Si -5.786 -3.339 15.025", "Si -5.788 -3.343 17.382", "Si -5.780 -3.331 7.979", "Si -3.855 -2.220 8.739", "Si -3.858 -2.223 11.094", "Si -1.934 -1.113 11.881", "Si -1.936 -1.116 14.239", "Si 1.913 -10.007 15.026", "Si 1.911 -10.010 17.384", "Si 1.920 -9.999 7.980", "Si -3.855 -8.887 8.740", "Si -3.858 -8.891 11.095", "Si -1.933 -7.780 11.882", "Si -1.936 -7.783 14.239", "Si -0.012 -6.673 15.025", "Si -0.014 -6.676 17.383", "Si -1.930 -9.999 7.980", "Si -0.005 -8.887 8.739", "Si -0.008 -8.891 11.094", "Si -5.783 -7.780 11.882", "Si -5.786 -7.783 14.239", "Si -3.861 -6.673 15.025", "Si -3.864 -6.676 17.383", "H -0.006 -6.665 6.484", "H -1.930 -3.330 6.485", "H -3.855 -6.665 6.484", "H -5.780 -3.330 6.484", "H 1.920 -9.999 6.485", "H -1.930 -9.998 6.485", "Si -0.015 -2.232 18.168", "Si -0.017 -2.236 20.525", "Si -5.792 -1.125 21.310", "Si -5.794 -1.129 23.666", "Si -1.945 -10.019 24.449", "Si -3.873 -0.021 26.802", "Si -0.023 -8.922 27.591", "Si -0.024 -8.933 29.946", "Si -5.807 -7.809 30.712", "Si -0.015 -8.899 18.171", "Si -0.017 -8.902 20.530", "Si -5.791 -7.791 21.316", "Si -5.793 -7.794 23.675", "Si -3.871 -6.681 24.466", "Si -3.875 -6.682 26.827", "Si -1.944 -5.576 27.612", "Si -1.946 -5.578 29.973", "Si -0.037 -4.455 30.794", "Si -3.864 -2.232 18.168", "Si -3.866 -2.236 20.525", "Si -1.942 -1.125 21.311", "Si -1.944 -1.129 23.668", "Si -0.019 -0.020 24.453", "Si -7.720 -0.025 26.809", "Si -3.872 -8.913 27.591", "Si -3.873 -8.916 29.944", "Si -1.942 -7.816 30.724", "Si -3.864 -8.899 18.170", "Si -3.867 -8.902 20.528", "Si -1.943 -7.790 21.315", "Si -1.946 -7.792 23.674", "Si -0.020 -6.685 24.462", "Si -0.023 -6.690 26.821", "Si -5.806 -5.571 27.613", "Si -5.815 -5.570 29.975", "Si -3.878 -4.459 30.732", "Si -5.789 -5.566 18.170", "Si -5.791 -5.569 20.528", "Si -3.867 -4.458 21.315", "Si -3.869 -4.461 23.673", "Si -1.943 -3.351 24.459", "Si -1.944 -3.354 26.818", "Si -0.021 -2.245 27.607", "Si -0.020 -2.248 29.968", "Si -5.793 -1.132 30.744", "Si -1.939 -5.565 18.169", "Si -1.942 -5.568 20.527", "Si -0.017 -4.459 21.315", "Si -0.018 -4.462 23.673", "Si -5.794 -3.350 24.459", "Si -5.795 -3.352 26.818", "Si -3.868 -2.239 27.599", "Si -3.866 -2.238 29.956", "Si -1.939 -1.148 30.771", "Si -5.816 -7.820 33.055", "Si -3.880 -6.712 33.775", "Si -3.879 -6.637 36.093", "Si -1.936 -5.701 37.023", "Si -0.051 -4.447 33.175", "Si -5.790 -3.339 33.918", "Si -5.766 -3.289 36.287", "Si -3.950 -2.309 37.534", "Si -1.940 -7.829 33.075", "Si -0.031 -6.703 33.853", "Si 0.019 -6.721 36.204", "Si -5.801 -5.549 36.957", "Si -3.899 -4.469 33.081", "Si -2.020 -3.385 33.985", "Si -2.010 -3.349 36.393", "Si -0.019 -2.195 36.987", "Si -5.789 -1.131 33.101", "Si -3.861 -0.041 33.904", "Ga -3.796 -0.051 36.300", "Si 0.162 -8.903 37.121", "Si -1.944 -1.164 33.146", "Si -5.787 -10.023 33.888", "Si -5.659 -9.976 36.251", "Si -3.816 -8.759 37.072", "Ti -0.588 -0.287 39.497", "Ti -2.716 -4.385 39.115", "Si -2.660 -1.857 39.671", "Si -5.131 -3.661 39.610", "Si -0.488 -2.887 39.181", "Si -5.868 -1.115 39.321", "Ti -2.633 -8.328 41.695", "Ti -6.641 -2.577 41.300", "Si -4.841 -9.982 41.817", "Si -1.321 -1.658 41.787", "Si -4.396 -0.898 41.269", "Si -0.224 -9.221 41.317", "Ti 1.187 -6.400 44.042", "Ti -2.869 -0.612 43.551", "Si -1.044 -8.047 44.082", "Si -3.333 -9.745 44.015", "Si 1.274 -8.958 43.519", "Si -4.120 -7.306 43.565", "Ti 0.385 -5.259 39.569", "Ti -1.817 -9.599 38.918", "Si -1.850 -6.851 39.453", "Si -4.210 -8.638 39.415", "Si 0.317 -7.858 39.240", "Si -4.890 -6.011 39.133", "Ti -3.537 -3.323 41.764", "Ti -5.673 -7.549 41.195", "Si -5.761 -4.985 41.870", "Si -0.390 -6.668 41.734", "Si -3.422 -5.883 41.263", "Si -1.152 -4.224 41.379", "Ti 0.229 -1.382 44.049", "Ti -1.894 -5.619 43.552", "Si -2.002 -3.041 44.098", "Si -4.293 -4.752 44.019", "Si 0.316 -3.959 43.534", "Si -5.076 -2.288 43.590", "Ti -2.739 -4.467 46.310", "Ti -4.868 -8.685 45.802", "Si -4.967 -6.119 46.362", "Si 0.442 -7.802 46.277", "Si -2.662 -7.037 45.761", "Si -0.347 -5.349 45.844", "Ti -6.668 -2.540 48.573", "Ti -1.090 -6.758 48.063", "Si -1.197 -4.188 48.608", "Si -3.478 -5.860 48.547", "Si -6.564 -5.109 48.042", "Si -4.274 -3.412 48.097", "Ti -2.898 -0.587 50.856", "Ti -5.015 -4.820 50.360", "Si -5.061 -2.251 50.894", "Si 0.285 -3.973 50.809", "Si -2.789 -3.167 50.311", "Si -0.482 -1.492 50.405", "Ti -4.902 -8.685 53.062", "Ti -1.255 -2.908 52.556", "Si -1.350 -0.335 53.104", "Si -3.643 -2.025 53.033", "Si -6.732 -1.256 52.513", "Si -2.514 -9.568 52.584", "Ti -1.777 -9.465 46.306", "Ti -5.824 -3.684 45.815", "Si -5.923 -1.114 46.362", "Si -0.510 -2.805 46.289", "Si -3.607 -2.034 45.772", "Si -1.312 -0.348 45.839", "Ti -5.707 -7.540 48.574", "Ti -2.051 -1.756 48.065", "Si -0.237 -9.187 48.608", "Si -4.441 -0.856 48.547", "Si -7.527 -0.107 48.039", "Si -3.317 -8.413 48.091", "Ti -1.937 -5.591 50.855", "Ti -4.052 -9.819 50.363", "Si -4.097 -7.252 50.894", "Si 1.245 -8.977 50.808", "Si -1.826 -8.167 50.308", "Si 0.482 -6.490 50.409", "Ti -5.864 -3.684 53.062", "Ti -0.293 -7.909 52.556", "Si -0.388 -5.336 53.104", "Si -2.681 -7.026 53.033", "Si -5.769 -6.257 52.513", "Si -3.476 -4.567 52.584"]}, "notes_on_the_results": {"warnings": ["In r²SCAN a site about halfway to the interior of Si differs from the like site there by −0.14 eV, so that reference depends on its depth or its neighbours."]}, "run_times": ["r²SCAN relaxation in our DFT code, 27 runs (210 atoms): 208 to 512 s each on 16 vCPUs (AMD EPYC).", "search of the dopant's sites with the learned potential PET-MAD (210 atoms): 704 s on 16 vCPUs (Intel Xeon).", "r²SCAN single point in our DFT code, 25 runs (210 atoms): 130 to 610 s each on 16 vCPUs (AMD EPYC).", "HSE06 single point in our DFT code, 6 runs (210 atoms): 386 to 676 s each on 60 vCPUs (AMD EPYC, Intel Xeon).", "HSE06 single point in our DFT code, 6 runs (210 atoms): 208 to 341 s each on 32 vCPUs (AMD EPYC).", "r²SCAN relaxation in our DFT code, 4 runs (630 atoms): 716 to 1,731 s each on 60 vCPUs (AMD EPYC, Intel Xeon).", "run in our DFT code that needed a larger machine (630 atoms): 656 s on 60 vCPUs (AMD EPYC).", "r²SCAN single point in our DFT code, 4 runs (630 atoms): 330 to 705 s each on 60 vCPUs (AMD EPYC, Intel Xeon).", "r²SCAN band edges of a bulk crystal in our DFT code, 2 runs (2 atoms): 5 s each on 16 vCPUs (AMD EPYC).", "HSE06 band edges of a bulk crystal in our DFT code (2 atoms): 7 s on 16 vCPUs (AMD EPYC)."]}